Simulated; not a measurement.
{"formula": "Ti6ZnAl", "space_group": "P4/mmm", "property": "magnetic ground state among collinear orders", "method": {"name": "r²SCAN", "program": "dft", "known_error": "On metals with no moment on V to Ni or in an f shell in our tests, it told rightly whether a magnet has a net moment or is an antiferromagnet in 4 of 7, gave moments to 7 of 18 that have no magnetic order, and made weak magnets' moments several times too large. Its competing phases and elements may have used any of our builds. Put on one zero, their energies agreed within 0.13 meV per atom in nine of ten, but about one magnetic run in fifty ended in another state."}, "notes": ["The moments are spins alone, and a site's is that within a sphere whose radius is about 0.4 of its atom's shortest bond.", "A label such as Ti3 counts that element's sites, in the structure's order.", "r²SCAN can give a metal moments that are too large, or that the real one lacks, and can choose the wrong order."], "caution": "Some of these results are doubtful; see the notes after them.", "structure": {"cell": {"a": 4.041, "c": 8.023}, "sites": [["Ti", "1a", 0, 0, 0], ["Ti", "1b", 0, 0, 0.5], ["Ti", "4i", 0, 0.5, 0.2491], ["Zn", "1c", 0.5, 0.5, 0], ["Al", "1d", 0.5, 0.5, 0.5]], "relaxed_in": "r²SCAN", "starting_structure": "a calculated one from the Alexandria database"}, "values": {"magnetic_order": "antiferromagnetic", "kind_of_order_is_decided_in_this_method": true, "net_moment_μB_per_formula_unit": 0.0, "site_moments_μB": {"Ti3": [0.56, -0.56]}, "list_of_orders": [{"order": "the ground state's order (spins opposed in all of the Ti3–Ti3 pairs at 2.84 Å, all at 4.01 Å and 1/5 at 4.02 Å)", "energy_meV_per_magnetic_atom": -10.1}, {"order": "no moments", "energy_meV_per_magnetic_atom": 0}]}, "ground_state": {"method": "r²SCAN", "program": "dft", "energy_above_hull_meV_per_atom": 20}, "notes_on_the_results": {"notes": ["By their coarse meshes of k-points, the list's energies can be several meV off.", "Spins are opposed in all of the Ti3–Ti3 pairs at 2.86 Å and in all at 4.00 Å. The spins form alternating (101) layers, 1.8 Å apart.", "This is the lowest state found from ten collinear starts. The list's distances and energies, per magnetic atom, are from rougher runs with fewer k-points, on the structure relaxed from parallel spins. With the two compared states relaxed and with the full k-points, this state lies 10.4 meV per magnetic atom below the state without moments. The atoms that count as magnetic here are 2/3 of the Ti."]}}